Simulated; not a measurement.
{"formula": "LiNbCoGa", "space_group": "F-43m", "property": "spin–orbit splittings at the band edges", "method": {"name": "r²SCAN with spin–orbit coupling", "program": "dft", "known_error": "In our tests on 11 semiconductors with no atom heavier than tellurium, r²SCAN's split-off energies were typically 5% under the measured ones (in Carrier and Wei, arXiv:cond-mat/0403409), while its gaps are usually too narrow, and its spin splittings have had only one test against measurement (Sakano et al., arXiv:1205.3005)."}, "notes": ["The bands, and so the gap, were made self-consistent with spin–orbit coupling, with no atom moved.", "The remaining notes are on the crystal's structure and ground state.", "In an intermetallic compound, boride, carbide or silicide of a transition metal, the gap in r²SCAN can be too wide as well as too narrow."], "structure": {"cell": {"a": 5.884}, "sites": [["Li", "4a", 0, 0, 0], ["Nb", "4c", 0.25, 0.25, 0.25], ["Co", "4b", 0.5, 0.5, 0.5], ["Ga", "4d", 0.75, 0.75, 0.75]], "relaxed_in": "r²SCAN", "starting_structure": "a calculated one from the Alexandria database"}, "values": {"r²SCAN_gap_without_the_coupling_eV": 1.05, "r²SCAN_gap_with_the_coupling_eV": 1.01, "valence_top_at": "W", "conduction_bottom_at": "X", "valence_spin_splitting_meV": 32, "conduction_spin_splitting_meV": 0, "conduction_spin_splitting_coefficient_α_eV_Å": 0.05}, "ground_state": {"method": "r²SCAN", "program": "dft", "energy_above_hull_meV_per_atom": 0, "magnetic_order": "none"}, "notes_on_the_results": {"notes": ["Without the coupling, neither edge is a threefold level that lies clear of the other bands, so no split-off energy is given.", "Spins at the valence edge: the band's two branches lie 32 meV apart. The edge is a valley away from the k-points at which time reversal makes them meet, so it has no linear coefficient. Of such points the band comes nearest to the edge at L, 266 meV lower, near which its branches part by 2αk, with α of 0.07 eV Å across [1 1 1] and next to nothing along it.", "Spins at the conduction edge: the band's two branches lie within 1 meV of each other. Near X they part by 2αk, with a linear coefficient α of 0.05 eV Å across [1 0 0] and next to nothing along it. The spins turn the opposite way to k as k goes round the point, in Dresselhaus's pattern. Their component along any one axis makes up at most 50% of their squared length, with each direction of k weighted by its splitting squared. The points that are equivalent to it, or nearly, have other axes, and over them all the share is 33%. Rashba's pattern makes up 0% of the spins' squared length, with the same weights."]}, "run_times": {"this_property": ["r²SCAN+SOC single point with band energies (4 atoms, 6×6×6 k-mesh, with a search for the band edges over many further k-points): 13 s on 4 vCPUs (Intel Xeon)."]}}